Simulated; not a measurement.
{"formula": "Cu2CdGeTe2S2", "space_group": "C2", "property": "point defect", "of": {"defect": "F on S's site"}, "method": {"name": "HSE06 supercell at one k-point, with the atoms held where r²SCAN left them after a search in PBEsol, and corrected for its size", "program": "VASP 6.6.1, with our DFT code for the band gap and the permittivities, and pydefect 0.10.1 for the correction"}, "notes": ["Only the nearest neighbours are listed, so longer bonds may be left out.", "The remaining notes are on the crystal's structure and ground state.", "r²SCAN puts Cu's and Ag's filled d levels too high, so such a compound's gap is typically 0.6 to 1.1 eV too narrow, and can close."], "caution": "Some of these results are doubtful; see the notes after them.", "values": {"host_band_gap_eV": 1.04, "stable_charges": [1, -1], "transition_levels": [{"charges": "+1/-1", "above_valence_band_eV": 0.73, "below_conduction_band_eV": 0.32}]}, "structure": {"cell": {"a": 12.505, "b": 5.831, "c": 5.839, "beta": 116.08}, "sites": [["Cu", "4c", 0.2502, 0, 0.3031], ["Cd", "2a", 0, 0.479, 0], ["Ge", "2b", 0, 0.0397, 0.5], ["Te", "4c", 0.142, 0.7794, 0.8721], ["S", "4c", 0.1306, 0.2427, 0.3984]], "relaxed_in": "r²SCAN", "starting_structure": "a calculated one from the Open Quantum Materials Database"}, "ground_state": {"method": "r²SCAN", "program": "our DFT code", "energy_above_hull_meV_per_atom": 41, "magnetic_order": "none"}, "notes_on_the_results": {"notes": ["Charges from +1 to −1 were calculated, in a supercell of 48 atoms whose images lie 10.8 Å apart. There, at one mean-value k-point, away from Γ, VASP relaxed eleven defect structures with PBEsol, and then, with r²SCAN, the best at each charge that the defect held. A relaxation stops, often at its first step in the second functional, once it is predicted to gain under 4 meV more in the first or 8 meV in the second, and that gain is counted. One that runs out of steps may have up to 50 meV left. The size correction (after Kumagai and Oba) uses a static permittivity of 12.1 to 13.6 by axis, from our DFT code's perturbation theory with r²SCAN. That functional gives this crystal a direct gap of only 0.41 eV, so the permittivity is a rough one, from a coarse k-mesh that avoids the points of high symmetry.", "VASP then ran HSE06 on two of the defect's structures and on the perfect cell, with the atoms held. Those are the states that were stable in r²SCAN or might become so, and the hybrid hasn't tested any other charge. The valence-band top is the perfect cell's highest level, moved by r²SCAN's step from its k-point to the true top, and the gap of 1.0 eV is HSE06's by our DFT code. These values leave out spin–orbit coupling, which narrows the ground state's gap by 0.05 eV.", "As the Fermi level rises through the gap, the defect's charge goes from +1 to −1. (+1/−1) lies 0.73 eV above the valence-band top and 0.32 eV below the conduction-band bottom. It takes more than one electron at once (negative U), and there the charge 0 lies 0.31 eV higher by a hydrogen-like estimate.", "Counting from the valence-band top, the study from r²SCAN's energies, in the same gap, has (+1/−1) at 0.63 eV.", "At a charge of +1, it has 1 Ge at 1.84 Å and 1 Cd at 2.46 Å, where S had 2 Cu at 2.29 Å, 1 Ge at 2.30 Å and 1 Cd at 2.58 Å (of which 2 Cu are now 3.63 to 3.83 Å away), and lies 0.9 Å off the site, and 2 Cu atoms have moved 0.8 Å away from the defect's site. At a charge of −1, it has 2 Cu at 2.10 to 2.19 Å and 1 Cd at 2.33 Å, where S had 2 Cu at 2.29 Å, 1 Ge at 2.30 Å and 1 Cd at 2.58 Å (of which 1 Ge is now 2.91 Å away), and lies 0.9 Å off the site."], "on_the_method": {"known_error": "Twenty donors' levels were 0.13 eV from measured ones on average, but the eight deeper than 0.1 eV were 0.3 off and the worst 1.2."}}, "run_times": {"this_property": ["Our DFT code, r²SCAN single point (8 atoms, 48 k-points): 9 s on 4 vCPUs (AMD EPYC).", "Our DFT code, HSE06 single point with band energies (8 atoms, 75 k-points, bands at 1 k-point): 76 s on 16 vCPUs (AMD EPYC).", "Our DFT code, r²SCAN single point with band energies (8 atoms, 5×5×5 k-mesh, bands at 4 k-points): 16 s on 4 vCPUs (AMD EPYC).", "Our DFT code, r²SCAN DFPT permittivity and Born charges with their ground state (8 atoms, 48 k-points): 2.9 min on 16 vCPUs (AMD EPYC).", "Our DFT code, r²SCAN DFPT Γ-point phonons with their ground state (8 atoms, 48 k-points): 14 min on 16 vCPUs (AMD EPYC).", "pydefect, finite-size charge corrections, 13 runs: 2 to 3 s each on 4 vCPUs (AMD EPYC), summing to 29 s.", "Its runs, timed or not, include those on the perfect crystal, and the semilocal search for the defect's structures."]}}